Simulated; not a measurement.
{"series": "Capture at the levels of O_C–S_C in 4H-SiC", "what_changes": "the charge", "about": "These values are gathered from the members' own records, and the series may have further members that aren't given here. A pair of members is compared in the methods that have both. The methods disagree on it if two put it in opposite orders, each by more than any stated margin, and it's otherwise too close to tell if one is within that margin. Signs are counted likewise. A percentage is null where the mean size is within the margin. Agreement between methods doesn't show that they're right.", "quantities": [{"quantity": "the level above the valence band, in eV", "methods_and_checks": ["DFT, in supercells of 120 to 224 sites, with the screened hybrid HSE06, r²SCAN with 1/ε∞ of exact exchange (DD-r²SCAN), the middle-range hybrid HISS and plain r²SCAN. Each has its own band edges and its own curves, along the line between the two charges' minima. A small v is a vacancy. HSE06's levels passed their lab check, missing 55 measured ones, mostly in Si, Ge and GaN, by 0.13 eV on average (10% of the gap), while HISS's and r²SCAN's failed it. HSE06's differences within a host missed by 0.14 eV, nearly their own mean size, its only three in oxides were about 0.4 eV too shallow, and no gate oxide or silicon nitride was checked."], "members": [{"member": "(+3/+2)", "note": "It lies on the quasi-cubic site of C and the quasi-cubic site of C. +3 is never the stable charge. Its own record has further notes.", "HSE06": 0.46, "DD-r²SCAN": 0.65, "HISS": 0.75, "r²SCAN": 0.17}, {"member": "(+2/+1)", "note": "It lies on the hexagonal site of C and the hexagonal site of C. Its own record has further notes.", "HSE06": 2.72, "DD-r²SCAN": 2.92, "HISS": 3.23, "r²SCAN": 2.24}], "agreement": {"margin": 0.03, "all methods": {"on_each_member's_sign": {"agree": 2, "disagree": 0}, "on_each_pair's_order": {"agree": 1, "disagree": 0}}, "DD-r²SCAN against HSE06": {"on_each_member's_sign": {"agree": 2, "disagree": 0}, "on_each_pair's_order": {"agree": 1, "disagree": 0}, "mean_difference": 0.195, "mean_absolute_difference_as_percent_of_the_mean_size": 12.3, "mean_absolute_difference_in_changes_between_members_as_percent_of_their_mean_size": 0.4}, "HISS against HSE06": {"on_each_member's_sign": {"agree": 2, "disagree": 0}, "on_each_pair's_order": {"agree": 1, "disagree": 0}, "mean_difference": 0.4, "mean_absolute_difference_as_percent_of_the_mean_size": 25.2, "mean_absolute_difference_in_changes_between_members_as_percent_of_their_mean_size": 9.7}, "r²SCAN against HSE06": {"on_each_member's_sign": {"agree": 2, "disagree": 0}, "on_each_pair's_order": {"agree": 1, "disagree": 0}, "mean_difference": -0.385, "mean_absolute_difference_as_percent_of_the_mean_size": 24.2, "mean_absolute_difference_in_changes_between_members_as_percent_of_their_mean_size": 8.4}}}, {"quantity": "the mean of the two charges' relaxation energies, in eV", "methods_and_checks": ["DFT, in supercells of 120 to 224 sites, with the screened hybrid HSE06, r²SCAN with 1/ε∞ of exact exchange (DD-r²SCAN), the middle-range hybrid HISS and plain r²SCAN. Each has its own band edges and its own curves, along the line between the two charges' minima. A small v is a vacancy. These missed their lab check: 20 in HSE06, mostly in GaN, were too large by 0.17 eV on average (53% of their mean), as an offset and not a factor, though changes within a host were good to 28%."], "members": [{"member": "(+3/+2)", "note": "It lies on the quasi-cubic site of C and the quasi-cubic site of C. +3 is never the stable charge. Its own record has further notes.", "HSE06": 0.97, "DD-r²SCAN": 1.01, "HISS": 1.11, "r²SCAN": 0.91}, {"member": "(+2/+1)", "note": "It lies on the hexagonal site of C and the hexagonal site of C. Its own record has further notes.", "HSE06": 0.14, "DD-r²SCAN": 0.21, "HISS": 0.17, "r²SCAN": 0.12}], "agreement": {"margin": 0.03, "all methods": {"on_each_member's_sign": {"agree": 2, "disagree": 0}, "on_each_pair's_order": {"agree": 1, "disagree": 0}}, "DD-r²SCAN against HSE06": {"on_each_member's_sign": {"agree": 2, "disagree": 0}, "on_each_pair's_order": {"agree": 1, "disagree": 0}, "mean_difference": 0.055, "mean_absolute_difference_as_percent_of_the_mean_size": 9.9, "mean_absolute_difference_in_changes_between_members_as_percent_of_their_mean_size": 3.6}, "HISS against HSE06": {"on_each_member's_sign": {"agree": 2, "disagree": 0}, "on_each_pair's_order": {"agree": 1, "disagree": 0}, "mean_difference": 0.085, "mean_absolute_difference_as_percent_of_the_mean_size": 15.3, "mean_absolute_difference_in_changes_between_members_as_percent_of_their_mean_size": 13.3}, "r²SCAN against HSE06": {"on_each_member's_sign": {"agree": 2, "disagree": 0}, "on_each_pair's_order": {"agree": 1, "disagree": 0}, "mean_difference": -0.04, "mean_absolute_difference_as_percent_of_the_mean_size": 7.2, "mean_absolute_difference_in_changes_between_members_as_percent_of_their_mean_size": 4.8}}}]}